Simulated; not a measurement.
{"formula": "Ca5MgCu2", "space_group": "Immm", "property": "plasma frequency and Fermi velocity", "method": {"name": "r²SCAN", "program": "The DFT code and BoltzTraP2 26.3.1", "known_error": "In our tests on 28 metals, its plasma frequencies missed the measured ones by 13% in the median and were mostly too high, most of all in the magnets Fe and FeSn, at 1.7 and 2.6 times the measured."}, "notes": ["BoltzTraP2 interpolated the bands from 2491 irreducible k-points. The sums over the Fermi surface are at 300 K, without spin–orbit coupling. The plasma frequency is Drude's, unscreened. All electrons are taken to have one mean free path λ, which isn't calculated. Correlations that make electrons heavier are left out."], "structure": {"cell": {"a": 4.122, "b": 7.641, "c": 15.788}, "sites": [["Ca", "2a", 0, 0, 0], ["Ca", "8l", 0, 0.2374, 0.3484], ["Mg", "2d", 0.5, 0, 0.5], ["Cu", "4i", 0, 0, 0.192]], "relaxed_in": "r²SCAN", "starting_structure": "a calculated one from the Alexandria database"}, "values": {"plasma_frequency_eV": 3.14, "rms_fermi_velocity_1e5_m_per_s": 4.18, "resistivity_times_mean_free_path_1e-16_ohm_m2": 22.4, "lowest_plasma_frequency_eV": 2.83, "highest_plasma_frequency_eV": 3.43, "resistivity_times_mean_free_path_along_best_axis_1e-16_ohm_m2": 19.6, "resistivity_times_mean_free_path_along_worst_axis_1e-16_ohm_m2": 25.0}, "ground_state": {"method": "r²SCAN", "program": "dft", "energy_above_hull_meV_per_atom": 112, "magnetic_order": "none"}, "notes_on_the_results": {"notes": ["The plasma frequency is 3.43 eV along a, 3.14 along b and 2.83 along c, with a root mean square of 3.14. On their own k-mesh, these sums have 0.67 states per eV and atom at the Fermi level.", "The resistivity times λ is 19.6 × 10⁻¹⁶ Ω m² along a, 23.3 along b and 25.0 along c, with a harmonic mean of 22.4."]}, "run_times": {"this_property": ["r²SCAN single point with band energies (8 atoms, 192 k-points, bands at 60 k-points): 17 s on 4 vCPUs (AMD EPYC).", "r²SCAN single point with band energies, 9 runs (8 atoms, 192 k-points): from 12 s (bands at 320 k-points) to 30 s (bands at 1,246 k-points) on 16 vCPUs, summing to 2.8 min.", "BoltzTraP2, band interpolation and Boltzmann transport, 5 runs (8 atoms, 6 bands): from 3 s (60 irreducible k-points) to 27 s (2,491 irreducible k-points) on 4 vCPUs, summing to 44 s.", "Together these used 49 vCPU-minutes."]}}